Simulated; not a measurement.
{"material": "amorphous SiO₂/largely crystalline HfO₂ with an oxide layer of 50% B and 50% Ce", "family": "dipole layers between amorphous silica and largely crystalline hafnia", "design": {"dopant": "B", "codopant": "Ce", "share": 50}, "added_cations_1e14_per_cm2": {"B": 3.63, "Ce": 3.63}, "method": "Learned potentials made this structure. NEP89 quenched the two films, and PET-MAD relaxed them, and then, with every mass set to 25 u, melted the middle of the stack at 5000 K, held it at 3200 K for 4.5 ps, cooled it to 1400 K in 9 ps and then to 100 K, and relaxed it. r²SCAN at 500 eV (PAW, Γ point, dipole correction) then relaxed it for up to 12 steps, towards 0.12 eV/Å. Atoms tagged 0 stayed where the potentials put them, and those tagged 2 moved as one body. The undoped stacks' and crystalline oxides' values were calculated beforehand in the DFT code, with the same PAW files. A threshold shift is the vacuum step of a blank, which is the same stack with a layer of HfO₂, less this stack's.", "check_against_measurements": "This method missed its check: for six elements, differences between mean shifts were 0.32 V off, where 0.25 was allowed and predicting no change gives 0.44. That supports a large change's direction, and not its size. The other quantities are unchecked. No measured shift was compared for B. No measured shift was compared for Ce.", "limits": "There is no silicon channel, gate metal or fixed charge, and the layer was put at the interface by hand. The potentials have no explicit long-range electrostatics. PET-MAD's energies favour large dipoles more than r²SCAN's do, so it probably exaggerates differences between layers. The slab's free faces can set its gap. The melt's height is fixed by an assumed volume for each oxide, which the added thickness mostly repeats.", "note": "This is one small glass. Its step scatters from glass to glass by 0.6 to 1.2 V, depending on the layer, so only the mean of many is a prediction. A state's shares are as the DFT code divides it among the atoms, and another division would give other shares.", "zero_of_the_shifts": "The blank only adds HfO₂ to HfO₂, which should shift nothing, yet its vacuum step lies 0.26 ± 0.05 V from that of the stack with no layer, for an unknown cause. So the zero of these shifts is unsure by about that much, and those from the blank were mostly more negative than the measured ones.", "threshold_shift_of_all_cells_V": {"mean": -0.518, "standard_error": 0.064, "cells": 124, "mean_from_the_stack_with_no_layer": -0.257}, "r2SCAN": {"vacuum_step_hafnia_less_silica_eV": -0.275, "slab_gap_eV": 1.017, "highest_filled_state_shares": {"Si": 0.0, "O": 0.96, "Hf": 0.04, "B": 0.0, "Ce": 0.0}, "lowest_empty_state_shares": {"Si": 0.0, "O": 0.04, "Hf": 0.0, "B": 0.0, "Ce": 0.96}, "threshold_shift_V": -1.746, "largest_force_left_eV_per_angstrom": 0.081, "dopants": {"B": {"effective_coordination_number": 2.98, "oxygen_bond_angstrom": 1.373, "share_of_its_oxygens_on_Si": 0.27, "share_of_its_oxygens_on_Hf": 0.36}, "Ce": {"effective_coordination_number": 4.96, "oxygen_bond_angstrom": 2.217, "share_of_its_oxygens_on_Si": 0.33, "share_of_its_oxygens_on_Hf": 0.5}}, "Si_O_Si_bridges": 44, "oxygens_on_one_Si": 8, "O_O_bonds": 0}, "structure_from_the_learned_potentials": {"cell_angstrom": [10.5, 10.5, 29.0], "elements": "Si O O Si O O Si O O O O O O O O O O O Si Si O Si O O O O Si Si O O Si O O Si Si O Si O Si Si O O O O Si Si O O O O O O O Si Si O O O Si Si Si O O Si O O O Si O O O Si O Hf Hf O Hf O O O Hf O O Hf O O O O O O Hf Hf Hf O O O O Hf O Hf Hf O O Hf Hf O O Hf O Hf Hf O Hf O Hf O Hf O O O O O Hf O O Hf O O O Hf O O O O O O O O O O O Hf O Hf B O B O B O Ce O O O O O Ce O O O Ce O B Ce O O", "tags": "1101100101110010011011110110010001000101000001111001001000110110100010101112221221122122211212112222111212211222211211112211221211212112212211121111111111111111111111", "positions_angstrom": [[6.337, 1.627, 12.957], [3.664, 6.729, 9.764], [6.627, 9.704, 5.408], [9.225, 2.446, 11.999], [8.516, 6.162, 11.985], [6.718, 4.893, 7.602], [4.509, 2.993, 8.315], [5.873, 2.955, 9.189], [7.6, 8.615, 7.699], [2.086, 1.436, 14.386], [4.7, 8.335, 11.678], [6.453, 9.466, 10.023], [5.556, 5.339, 5.264], [1.045, 4.351, 5.925], [3.672, 10.106, 9.992], [8.348, 3.036, 8.265], [1.243, 9.675, 5.539], [7.673, 4.598, 10.172], [1.979, 6.272, 12.927], [0.204, 8.68, 6.315], [2.587, 0.062, 12.443], [6.006, 9.328, 11.605], [2.67, 9.691, 14.701], [10.226, 1.984, 17.987], [4.457, 6.346, 7.384], [7.629, 2.162, 12.063], [4.418, 6.818, 11.2], [7.862, 9.688, 6.484], [9.864, 2.401, 6.228], [1.942, 5.126, 14.05], [4.021, 10.445, 8.424], [7.293, 3.114, 5.816], [2.915, 6.08, 5.291], [0.554, 2.104, 9.515], [3.371, 5.82, 8.447], [4.822, 3.277, 6.735], [7.117, 3.914, 8.845], [10.439, 0.793, 8.796], [1.555, 5.878, 6.181], [7.369, 6.024, 10.832], [3.652, 4.265, 8.864], [3.831, 10.454, 5.304], [1.917, 5.953, 7.762], [3.85, 1.557, 8.514], [6.113, 4.17, 6.263], [2.339, 0.101, 10.847], [7.607, 7.124, 9.714], [5.108, 2.682, 12.969], [5.746, 0.279, 12.232], [1.891, 1.73, 6.157], [5.171, 9.845, 7.443], [1.847, 1.609, 10.4], [8.015, 0.734, 6.973], [0.844, 2.901, 6.661], [9.833, 5.398, 12.621], [9.223, 9.119, 5.806], [2.683, 10.059, 7.589], [0.941, 3.118, 8.275], [0.002, 9.747, 9.264], [7.677, 8.672, 9.31], [2.395, 0.167, 6.102], [3.42, 6.057, 12.222], [5.61, 7.703, 17.752], [8.362, 2.306, 6.794], [1.131, 9.584, 10.417], [4.749, 7.971, 5.385], [0.517, 7.113, 5.923], [4.431, 6.442, 5.77], [9.072, 9.29, 9.86], [0.293, 8.938, 7.922], [9.919, 2.636, 10.542], [5.069, 9.499, 5.843], [7.624, 5.08, 18.512], [6.263, 1.988, 19.564], [9.062, 3.832, 18.174], [3.741, 9.13, 21.916], [4.858, 7.381, 22.205], [6.223, 0.378, 23.677], [7.631, 9.045, 15.352], [3.739, 5.635, 21.917], [4.856, 0.38, 22.202], [2.22, 1.673, 17.553], [7.627, 7.807, 19.613], [7.522, 9.124, 23.306], [3.741, 2.132, 21.915], [10.409, 7.495, 20.148], [8.991, 5.627, 21.917], [6.267, 2.124, 21.719], [8.666, 0.374, 23.728], [9.837, 3.756, 16.214], [3.364, 3.817, 17.614], [2.273, 9.128, 23.31], [9.131, 9.189, 19.395], [3.417, 3.882, 23.729], [5.831, 6.022, 11.31], [2.114, 3.756, 19.33], [8.666, 3.872, 23.727], [4.856, 3.883, 22.203], [8.671, 7.376, 23.734], [7.518, 2.123, 23.303], [0.633, 2.096, 16.2], [7.51, 2.392, 18.001], [5.616, 0.006, 17.493], [2.27, 2.13, 23.305], [1.088, 5.605, 19.513], [0.974, 3.881, 23.679], [8.993, 9.124, 21.916], [1.646, 8.959, 19.694], [2.44, 7.091, 19.495], [10.11, 7.376, 22.208], [10.106, 3.875, 22.204], [1.022, 9.119, 21.726], [7.521, 5.625, 23.306], [10.225, 0.343, 20.175], [6.076, 8.998, 19.298], [3.422, 7.383, 23.736], [0.996, 1.954, 19.567], [5.004, 7.437, 20.162], [4.992, 0.363, 20.028], [4.446, 3.655, 15.818], [6.269, 9.122, 21.722], [6.229, 7.376, 23.679], [3.731, 0.559, 18.33], [2.352, 0.462, 19.853], [6.224, 3.879, 23.677], [2.27, 5.631, 23.309], [0.382, 9.185, 18.301], [1.017, 2.124, 21.721], [5.625, 3.87, 20.16], [3.692, 7.209, 17.718], [6.268, 5.626, 21.721], [9.76, 0.987, 15.171], [1.019, 5.624, 21.723], [10.125, 3.777, 19.998], [1.9, 3.642, 16.019], [3.417, 0.382, 23.727], [8.99, 2.123, 21.913], [1.894, 7.739, 13.614], [0.979, 7.375, 23.684], [0.975, 0.38, 23.678], [7.514, 0.066, 19.531], [6.122, 5.773, 19.499], [8.422, 9.351, 17.457], [10.107, 0.375, 22.204], [2.516, 8.323, 14.731], [10.104, 9.644, 13.705], [9.926, 0.476, 13.9], [4.655, 2.386, 18.344], [2.412, 0.218, 13.812], [9.981, 1.262, 12.774], [3.452, 3.364, 14.17], [10.233, 5.572, 18.035], [2.856, 7.578, 15.812], [9.59, 3.838, 12.736], [9.812, 6.048, 14.089], [2.193, 5.643, 17.512], [7.322, 0.686, 16.468], [9.389, 7.614, 15.998], [7.208, 8.581, 12.385], [6.798, 1.292, 14.485], [0.568, 5.652, 16.018], [4.564, 5.344, 18.226], [8.514, 8.569, 16.352], [8.748, 8.072, 13.76], [3.297, 9.113, 18.314], [0.704, 5.965, 11.923]]}, "structure_after_r2SCAN": {"cell_angstrom": [10.5, 10.5, 29.0], "elements": "Si O O Si O O Si O O O O O O O O O O O Si Si O Si O O O O Si Si O O Si O O Si Si O Si O Si Si O O O O Si Si O O O O O O O Si Si O O O Si Si Si O O Si O O O Si O O O Si O Hf Hf O Hf O O O Hf O O Hf O O O O O O Hf Hf Hf O O O O Hf O Hf Hf O O Hf Hf O O Hf O Hf Hf O Hf O Hf O Hf O O O O O Hf O O Hf O O O Hf O O O O O O O O O O O Hf O Hf B O B O B O Ce O O O O O Ce O O O Ce O B Ce O O", "tags": "1101100101110010011011110110010001000101000001111001001000110110100010101112221221122122211212112222111212211222211211112211221211212112212211121111111111111111111111", "positions_angstrom": [[6.388, 1.635, 12.948], [3.663, 6.751, 9.747], [6.627, 9.704, 5.408], [9.251, 2.454, 11.977], [8.506, 6.148, 11.991], [6.718, 4.893, 7.602], [4.509, 2.993, 8.315], [5.873, 2.956, 9.185], [7.6, 8.615, 7.699], [2.145, 1.446, 14.35], [4.716, 8.36, 11.668], [6.458, 9.474, 10.006], [5.556, 5.339, 5.264], [1.045, 4.351, 5.925], [3.677, 10.099, 9.984], [8.348, 3.036, 8.265], [1.243, 9.675, 5.539], [7.671, 4.604, 10.166], [1.973, 6.275, 12.897], [0.204, 8.68, 6.315], [2.616, 0.057, 12.423], [6.026, 9.345, 11.592], [2.684, 9.685, 14.669], [10.273, 2.012, 17.928], [4.457, 6.346, 7.384], [7.66, 2.168, 12.025], [4.421, 6.852, 11.18], [7.862, 9.688, 6.484], [9.864, 2.401, 6.228], [1.954, 5.103, 13.988], [4.021, 10.445, 8.424], [7.293, 3.114, 5.816], [2.915, 6.08, 5.291], [0.565, 2.101, 9.508], [3.371, 5.82, 8.447], [4.822, 3.277, 6.735], [7.117, 3.914, 8.845], [10.446, 0.793, 8.791], [1.555, 5.878, 6.181], [7.372, 6.031, 10.824], [3.652, 4.265, 8.864], [3.831, 10.454, 5.304], [1.917, 5.953, 7.762], [3.85, 1.557, 8.514], [6.113, 4.17, 6.263], [2.348, 0.096, 10.837], [7.639, 7.128, 9.712], [5.173, 2.708, 12.972], [5.776, 0.297, 12.218], [1.891, 1.73, 6.157], [5.171, 9.845, 7.443], [1.856, 1.602, 10.388], [8.015, 0.734, 6.973], [0.844, 2.901, 6.661], [9.842, 5.4, 12.606], [9.223, 9.119, 5.806], [2.683, 10.059, 7.589], [0.941, 3.118, 8.275], [0.007, 9.75, 9.263], [7.685, 8.677, 9.309], [2.395, 0.167, 6.102], [3.419, 6.104, 12.2], [5.671, 7.781, 17.658], [8.362, 2.306, 6.794], [1.137, 9.58, 10.412], [4.749, 7.971, 5.385], [0.517, 7.113, 5.923], [4.431, 6.442, 5.77], [9.074, 9.306, 9.854], [0.293, 8.938, 7.922], [9.938, 2.66, 10.522], [5.069, 9.499, 5.843], [7.688, 5.12, 18.418], [6.32, 2.004, 19.527], [9.134, 3.882, 18.118], [3.817, 9.142, 21.863], [4.935, 7.393, 22.152], [6.3, 0.39, 23.624], [7.684, 9.059, 15.309], [3.816, 5.647, 21.864], [4.932, 0.392, 22.149], [2.279, 1.69, 17.479], [7.693, 7.83, 19.544], [7.598, 9.136, 23.253], [3.817, 2.144, 21.862], [10.484, 7.509, 20.087], [9.068, 5.639, 21.864], [6.344, 2.136, 21.666], [8.742, 0.386, 23.675], [9.923, 3.805, 16.161], [3.434, 3.855, 17.602], [2.35, 9.14, 23.257], [9.208, 9.191, 19.339], [3.493, 3.894, 23.676], [5.827, 6.04, 11.281], [2.169, 3.775, 19.281], [8.742, 3.885, 23.674], [4.932, 3.895, 22.15], [8.747, 7.388, 23.681], [7.595, 2.135, 23.25], [0.703, 2.142, 16.165], [7.572, 2.439, 17.966], [5.686, 0.075, 17.435], [2.347, 2.142, 23.252], [1.157, 5.651, 19.485], [1.051, 3.893, 23.626], [9.069, 9.136, 21.863], [1.722, 8.997, 19.654], [2.515, 7.12, 19.47], [10.186, 7.388, 22.155], [10.182, 3.887, 22.15], [1.098, 9.131, 21.673], [7.597, 5.637, 23.253], [10.305, 0.344, 20.11], [6.136, 9.018, 19.241], [3.499, 7.395, 23.683], [1.04, 1.974, 19.528], [5.07, 7.442, 20.078], [5.063, 0.374, 19.972], [4.533, 3.658, 15.797], [6.346, 9.134, 21.669], [6.305, 7.388, 23.626], [3.782, 0.593, 18.285], [2.42, 0.51, 19.8], [6.301, 3.891, 23.624], [2.347, 5.643, 23.256], [0.465, 9.183, 18.241], [1.094, 2.136, 21.668], [5.723, 3.887, 20.098], [3.774, 7.244, 17.704], [6.345, 5.638, 21.668], [9.841, 1.01, 15.137], [1.095, 5.636, 21.67], [10.172, 3.796, 19.938], [1.989, 3.686, 15.988], [3.493, 0.394, 23.674], [9.066, 2.135, 21.86], [1.861, 7.726, 13.611], [1.056, 7.387, 23.631], [1.051, 0.392, 23.625], [7.588, 0.09, 19.428], [6.211, 5.781, 19.466], [8.503, 9.367, 17.401], [10.183, 0.387, 22.151], [2.517, 8.321, 14.709], [10.114, 9.662, 13.668], [9.972, 0.495, 13.871], [4.702, 2.411, 18.327], [2.45, 0.22, 13.787], [10.023, 1.277, 12.742], [3.506, 3.371, 14.173], [10.312, 5.607, 17.989], [2.874, 7.571, 15.777], [9.618, 3.84, 12.725], [9.851, 6.056, 14.066], [2.266, 5.676, 17.489], [7.428, 0.73, 16.488], [9.44, 7.627, 15.951], [7.231, 8.581, 12.346], [6.887, 1.298, 14.454], [0.664, 5.7, 15.992], [4.641, 5.38, 18.189], [8.573, 8.591, 16.299], [8.77, 8.069, 13.736], [3.369, 9.144, 18.281], [0.702, 5.972, 11.883]]}, "run_times": ["melt and quench of 2 cells with the learned potential PET-MAD, 64 runs (166 atoms): 3,548 to 6,232 s each on 4 vCPUs (AMD EPYC, Intel Xeon).", "r²SCAN relaxation, 127 runs (166 atoms): 503 to 9,206 s each on 16 vCPUs (AMD EPYC, Intel Xeon).", "HSE06 single point, 4 runs (166 atoms): 653 to 1,732 s each on 16 vCPUs (AMD EPYC, Intel Xeon)."]}